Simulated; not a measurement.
{"formula": "Ca3MoO6", "space_group": "P2_1/c", "property": "infrared spectrum", "method": {"name": "r²SCAN, from the harmonic vibrations at Γ and the Born charges", "program": "dft", "known_error": "In our tests of r²SCAN on 200 measured infrared and Raman lines of 41 crystals, half of the frequencies were within 1.6% and nine in ten within 7%, soft ones worst, but no intensity was compared with a measurement."}, "notes": ["By symmetry, the optical modes are 12Ag + 12Bg, seen in Raman spectra alone; and 17Au + 16Bu, seen in infrared spectra alone.", "Only a few kinds of bond are examined in naming a mode's motion, so it may also stretch others.", "The lines are at their harmonic, transverse frequencies. Stability away from Γ wasn't calculated. Intensities are areas, averaged over directions and for a mole of the formula as it's written. A relative one has the largest as 100, and is null where symmetry forbids the line. Brackets give the direction of the field that is absorbed. Only the main shares of the kinetic energy are given.", "The remaining notes are on the crystal's structure and ground state.", "The gap in r²SCAN is typically 20 to 30% too narrow, by our tests."], "caution": "Some of these results are doubtful; see the notes after them.", "values": {"infrared_active_lines": 33, "strongest_line_cm-1": 526, "its_intensity_km_per_mol": 1334, "total_intensity_km_per_mol": 11900, "highest_polar_longitudinal_frequency_cm-1": 750, "lines": [{"frequency_cm-1": 85, "symmetry": "Au (∥ b)", "relative_intensity": 1, "raman_active": false, "kinetic_energy": "O 42%, Mo 37%, Ca 21%", "motion": "shifts MoO₆ groups"}, {"frequency_cm-1": 90, "symmetry": "Bu (⊥ b)", "relative_intensity": 38, "raman_active": false, "kinetic_energy": "O 56%, Ca 33%"}, {"frequency_cm-1": 123, "symmetry": "Ag", "relative_intensity": null, "raman_active": true, "kinetic_energy": "Ca 60%, O 40%"}, {"frequency_cm-1": 123, "symmetry": "Bu (⊥ b)", "relative_intensity": 4, "raman_active": false, "kinetic_energy": "Ca 49%, Mo 40%"}, {"frequency_cm-1": 128, "symmetry": "Au (∥ b)", "relative_intensity": 2, "raman_active": false, "kinetic_energy": "Ca 77%, O 17%"}, {"frequency_cm-1": 134, "symmetry": "Au (∥ b)", "relative_intensity": 2, "raman_active": false, "kinetic_energy": "Mo 41%, Ca 36%, O 23%"}, {"frequency_cm-1": 140, "symmetry": "Bg", "relative_intensity": null, "raman_active": true, "kinetic_energy": "O 60%, Ca 40%", "motion": "turns MoO₆ groups"}, {"frequency_cm-1": 147, "symmetry": "Ag", "relative_intensity": null, "raman_active": true, "kinetic_energy": "O 72%, Ca 28%", "motion": "turns MoO₆ groups"}, {"frequency_cm-1": 164, "symmetry": "Bu (⊥ b)", "relative_intensity": 8, "raman_active": false, "kinetic_energy": "Ca 70%, O 16%"}, {"frequency_cm-1": 176, "symmetry": "Au (∥ b)", "relative_intensity": 37, "raman_active": false, "kinetic_energy": "O 54%, Ca 34%", "motion": "bends MoO₆ groups"}, {"frequency_cm-1": 178, "symmetry": "Au (∥ b)", "relative_intensity": 0, "raman_active": false, "kinetic_energy": "Ca 78%"}, {"frequency_cm-1": 192, "symmetry": "Ag", "relative_intensity": null, "raman_active": true, "kinetic_energy": "Ca 95%"}, {"frequency_cm-1": 192, "symmetry": "Bu (⊥ b)", "relative_intensity": 46, "raman_active": false, "kinetic_energy": "O 48%, Ca 47%"}, {"frequency_cm-1": 193, "symmetry": "Bg", "relative_intensity": null, "raman_active": true, "kinetic_energy": "Ca 75%, O 25%"}, {"frequency_cm-1": 207, "symmetry": "Au (∥ b)", "relative_intensity": 7, "raman_active": false, "kinetic_energy": "O 52%, Ca 36%"}, {"frequency_cm-1": 212, "symmetry": "Bg", "relative_intensity": null, "raman_active": true, "kinetic_energy": "O 69%, Ca 31%", "motion": "turns MoO₆ groups"}, {"frequency_cm-1": 219, "symmetry": "Bg", "relative_intensity": null, "raman_active": true, "kinetic_energy": "Ca 59%, O 41%"}, {"frequency_cm-1": 227, "symmetry": "Au (∥ b)", "relative_intensity": 0, "raman_active": false, "kinetic_energy": "Ca 70%, Mo 23%"}, {"frequency_cm-1": 228, "symmetry": "Bu (⊥ b)", "relative_intensity": 61, "raman_active": false, "kinetic_energy": "Ca 62%, O 33%"}, {"frequency_cm-1": 246, "symmetry": "Bu (⊥ b)", "relative_intensity": 32, "raman_active": false, "kinetic_energy": "Ca 69%, O 16%, Mo 15%"}, {"frequency_cm-1": 251, "symmetry": "Ag", "relative_intensity": null, "raman_active": true, "kinetic_energy": "O 72%, Ca 28%", "motion": "turns MoO₆ groups"}, {"frequency_cm-1": 256, "symmetry": "Ag", "relative_intensity": null, "raman_active": true, "kinetic_energy": "Ca 71%, O 29%"}, {"frequency_cm-1": 262, "symmetry": "Bg", "relative_intensity": null, "raman_active": true, "kinetic_energy": "Ca 54%, O 46%"}, {"frequency_cm-1": 267, "symmetry": "Au (∥ b)", "relative_intensity": 9, "raman_active": false, "kinetic_energy": "O 60%, Ca 31%", "motion": "bends MoO₆ groups"}, {"frequency_cm-1": 268, "symmetry": "Bu (⊥ b)", "relative_intensity": 0, "raman_active": false, "kinetic_energy": "Ca 48%, O 43%"}, {"frequency_cm-1": 274, "symmetry": "Au (∥ b)", "relative_intensity": 0, "raman_active": false, "kinetic_energy": "O 58%, Ca 39%"}, {"frequency_cm-1": 287, "symmetry": "Bu (⊥ b)", "relative_intensity": 17, "raman_active": false, "kinetic_energy": "O 52%, Ca 26%, Mo 22%", "motion": "bends MoO₆ groups"}, {"frequency_cm-1": 289, "symmetry": "Bg", "relative_intensity": null, "raman_active": true, "kinetic_energy": "O 69%, Ca 31%", "motion": "turns MoO₆ groups"}, {"frequency_cm-1": 302, "symmetry": "Au (∥ b)", "relative_intensity": 35, "raman_active": false, "kinetic_energy": "Ca 48%, O 41%"}, {"frequency_cm-1": 306, "symmetry": "Ag", "relative_intensity": null, "raman_active": true, "kinetic_energy": "O 86%", "motion": "turns MoO₆ groups"}, {"frequency_cm-1": 316, "symmetry": "Bu (⊥ b)", "relative_intensity": 2, "raman_active": false, "kinetic_energy": "O 55%, Ca 29%, Mo 16%", "motion": "bends MoO₆ groups"}, {"frequency_cm-1": 329, "symmetry": "Au (∥ b)", "relative_intensity": 4, "raman_active": false, "kinetic_energy": "O 55%, Ca 34%", "motion": "bends MoO₆ groups"}, {"frequency_cm-1": 350, "symmetry": "Au (∥ b)", "relative_intensity": 88, "raman_active": false, "kinetic_energy": "O 48%, Mo 32%, Ca 20%", "motion": "bends MoO₆ groups"}, {"frequency_cm-1": 356, "symmetry": "Bu (⊥ b)", "relative_intensity": 58, "raman_active": false, "kinetic_energy": "O 67%, Mo 17%, Ca 16%", "motion": "bends MoO₆ groups"}, {"frequency_cm-1": 368, "symmetry": "Bu (⊥ b)", "relative_intensity": 34, "raman_active": false, "kinetic_energy": "O 43%, Ca 37%, Mo 20%"}, {"frequency_cm-1": 369, "symmetry": "Bu (⊥ b)", "relative_intensity": 81, "raman_active": false, "kinetic_energy": "O 52%, Mo 28%, Ca 20%", "motion": "bends MoO₆ groups"}, {"frequency_cm-1": 412, "symmetry": "Ag", "relative_intensity": null, "raman_active": true, "kinetic_energy": "O 97%", "motion": "bends MoO₆ groups"}, {"frequency_cm-1": 421, "symmetry": "Au (∥ b)", "relative_intensity": 10, "raman_active": false, "kinetic_energy": "O 54%, Mo 23%, Ca 23%", "motion": "bends MoO₆ groups"}, {"frequency_cm-1": 422, "symmetry": "Bg", "relative_intensity": null, "raman_active": true, "kinetic_energy": "O 97%", "motion": "bends MoO₆ groups"}, {"frequency_cm-1": 435, "symmetry": "Bu (⊥ b)", "relative_intensity": 5, "raman_active": false, "kinetic_energy": "O 71%, Mo 15%", "motion": "bends MoO₆ groups"}, {"frequency_cm-1": 447, "symmetry": "Ag", "relative_intensity": null, "raman_active": true, "kinetic_energy": "O 100%", "motion": "bends MoO₆ groups"}, {"frequency_cm-1": 452, "symmetry": "Au (∥ b)", "relative_intensity": 0, "raman_active": false, "kinetic_energy": "O 83%", "motion": "bends MoO₆ groups"}, {"frequency_cm-1": 460, "symmetry": "Ag", "relative_intensity": null, "raman_active": true, "kinetic_energy": "O 100%", "motion": "bends MoO₆ groups"}, {"frequency_cm-1": 463, "symmetry": "Bg", "relative_intensity": null, "raman_active": true, "kinetic_energy": "O 98%", "motion": "bends MoO₆ groups"}, {"frequency_cm-1": 480, "symmetry": "Bg", "relative_intensity": null, "raman_active": true, "kinetic_energy": "O 99%", "motion": "bends MoO₆ groups"}, {"frequency_cm-1": 519, "symmetry": "Bu (⊥ b)", "relative_intensity": 64, "raman_active": false, "kinetic_energy": "O 95%", "motion": "stretches Mo–O antisymmetrically"}, {"frequency_cm-1": 526, "symmetry": "Au (∥ b)", "relative_intensity": 100, "raman_active": false, "kinetic_energy": "O 94%", "motion": "stretches Mo–O antisymmetrically"}, {"frequency_cm-1": 537, "symmetry": "Ag", "relative_intensity": null, "raman_active": true, "kinetic_energy": "O 100%", "motion": "stretches Mo–O antisymmetrically"}, {"frequency_cm-1": 541, "symmetry": "Bu (⊥ b)", "relative_intensity": 73, "raman_active": false, "kinetic_energy": "O 94%", "motion": "stretches Mo–O antisymmetrically"}, {"frequency_cm-1": 566, "symmetry": "Ag", "relative_intensity": null, "raman_active": true, "kinetic_energy": "O 100%", "motion": "stretches Mo–O antisymmetrically"}, {"frequency_cm-1": 567, "symmetry": "Bg", "relative_intensity": null, "raman_active": true, "kinetic_energy": "O 99%", "motion": "stretches Mo–O antisymmetrically"}, {"frequency_cm-1": 572, "symmetry": "Au (∥ b)", "relative_intensity": 9, "raman_active": false, "kinetic_energy": "O 87%", "motion": "stretches Mo–O antisymmetrically"}, {"frequency_cm-1": 583, "symmetry": "Bu (⊥ b)", "relative_intensity": 63, "raman_active": false, "kinetic_energy": "O 88%", "motion": "stretches Mo–O antisymmetrically"}, {"frequency_cm-1": 613, "symmetry": "Au (∥ b)", "relative_intensity": 0, "raman_active": false, "kinetic_energy": "O 82%, Mo 17%", "motion": "stretches Mo–O antisymmetrically"}, {"frequency_cm-1": 654, "symmetry": "Bg", "relative_intensity": null, "raman_active": true, "kinetic_energy": "O 97%", "motion": "stretches Mo–O antisymmetrically"}, {"frequency_cm-1": 779, "symmetry": "Bg", "relative_intensity": null, "raman_active": true, "kinetic_energy": "O 100%", "motion": "stretches Mo–O symmetrically"}, {"frequency_cm-1": 780, "symmetry": "Ag", "relative_intensity": null, "raman_active": true, "kinetic_energy": "O 100%", "motion": "stretches Mo–O symmetrically"}]}, "structure": {"cell": {"a": 5.513, "b": 5.811, "c": 9.677, "beta": 124.51}, "sites": [["Ca", "2a", 0, 0, 0], ["Ca", "4e", 0.2262, 0.0601, 0.7433], ["Mo", "2d", 0.5, 0, 0.5], ["O", "4e", 0.1657, 0.1753, 0.4492], ["O", "4e", 0.2607, 0.725, 0.4279], ["O", "4e", 0.3914, 0.054, 0.2753]], "relaxed_in": "r²SCAN", "starting_structure": "a calculated one from the Alexandria database"}, "ground_state": {"method": "r²SCAN", "program": "dft", "energy_above_hull_meV_per_atom": 8, "magnetic_order": "none"}, "notes_on_the_results": {"notes": ["The second strongest line, at 350 cm⁻¹, is 88% as strong as the strongest, so a small error could make them change places.", "The Born charges, as means over directions and each element's atoms, are 2.63 for Ca, 7.36 for Mo and −2.54 for O. A line's dipole needn't follow from the mean Born charges, since their principal values run from 2.17 to 3.22 for Ca and from −4.41 to −1.54 for O.", "The remaining notes are on the crystal's structure and ground state.", "The crystal lies 8 meV per atom above another structure of this formula, one from Alexandria in space group R-3."]}, "run_times": {"this_property": ["r²SCAN DFPT Γ-point phonons, permittivity and Born charges with their ground state (20 atoms, 36 k-points, further k-points of its own for the field's response): 82 s on 16 vCPUs (AMD EPYC)."]}}